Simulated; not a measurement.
{"formula": "Ca6ZrO8", "space_group": "Fm-3m", "property": "electronic permittivity and Born charges", "method": {"name": "HSE06 perturbation theory, with the ions held, on the structure from r²SCAN", "program": "dft", "known_error": "In our tests of HSE06 on 19 crystals without moments, the electronic permittivity was typically 2% from the measured one, and at worst 35% too low."}, "notes": ["The indices and the reflectance, at normal incidence, hold well below the gap and above the vibrations, and the polarisability is by Clausius and Mossotti's relation.", "Tensors have x along a and y in the plane of a and b, and a Born tensor is that of the atom at its site's listed position, with a row for each direction of the field. An element's sites are numbered in the structure's order.", "The structure's stability wasn't tested in HSE06.", "The remaining notes are on the crystal's structure and ground state.", "The gap in r²SCAN is typically 20 to 30% too narrow, by our tests."], "values": {"electronic_permittivity": 3.23, "refractive_index": 1.8, "principal_refractive_indices": [1.798, 1.798, 1.798], "birefringence": 0.0, "reflectance_below_the_gap": 0.081, "electronic_polarisability_Å3_per_formula_unit": 22.1, "electronic_permittivity_tensor": [[3.23, 0, 0], [0, 3.23, 0], [0, 0, 3.23]], "born_charges_e": [{"site": "Ca", "mean": 2.31, "tensor": [[2.34, 0, 0], [0, 2.29, 0.63], [0, 0.63, 2.29]]}, {"site": "Zr", "mean": 4.41}, {"site": "O1", "mean": -2.25}, {"site": "O2", "mean": -2.29, "tensor": [[-2.61, 0, 0], [0, -2.13, 0], [0, 0, -2.13]]}]}, "structure": {"cell": {"a": 9.542}, "sites": [["Ca", "24d", 0, 0.25, 0.25], ["Zr", "4a", 0, 0, 0], ["O", "8c", 0.25, 0.25, 0.25], ["O", "24e", 0.2214, 0, 0]], "relaxed_in": "r²SCAN", "starting_structure": "a calculated one, made by putting other elements into a structure from the Materials Project or the Crystallography Open Database and relaxing it with the learned potential PET-OMat"}, "ground_state": {"method": "r²SCAN", "program": "dft", "energy_above_hull_meV_per_atom": 16, "magnetic_order": "none"}, "run_times": {"this_property": ["HSE06 single point (15 atoms, 16 k-points): 8 s on 16 vCPUs (AMD EPYC).", "HSE06 DFPT permittivity and Born charges with their ground state (15 atoms, 16 k-points): 39 s on 16 vCPUs (AMD EPYC).", "Together these used 13 vCPU-minutes."]}}